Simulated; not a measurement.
{"formula": "LiPdH2F8", "space_group": "P-1", "property": "orbital make-up of the electronic states", "method": {"name": "r²SCAN+rVV10, with Löwdin's projections of the states", "program": "our DFT code", "known_error": "In our tests on 61 crystals, our DFT code and VASP agreed within 0.05 eV on a centre and 1 point on a share nine times in ten, but another choice of orbitals often changes a share by 10 to 60% of itself, and typically moves a centre by 0.1 eV, or by 0.3 for an early metal's d and 0.7 for a metal's p."}, "notes": ["Our DFT code projects the states on free atoms' orbitals, made orthogonal by Löwdin's method, and our own script averages over energy, so counts and shares are approximate.", "A shell's centre is the mean energy of the middle 80% of its filled states, over all its element's atoms, and its marks are the means around their 10% and 90% points. Its count includes its share of the bonds, so a formally empty shell has one too.", "What a shell has below the lowest energy that is counted, as in the 2s bands of N, O and F, is left out, so its count can be short.", "Energies are from the valence-band top, and states are counted down to −12 eV. A shell may have gaps between its marks, so its centre is a mean and needn't be a level. Weight in a distant band can pull a mark far out, and the centre too.", "The shares of the highest filled and the lowest empty state are means over any states that are degenerate with them. Those within 0.3 eV can differ, since a flatter band nearby can outweigh that state.", "The rest of the states lies in shells that aren't named, such as most elements' outer s, or in no orbital, as between the atoms. Most metals' empty p shells aren't projected on, so their neighbours' counts and shares take in part of that weight.", "The remaining notes are on the crystal's structure and ground state.", "Without a U, the gap in r²SCAN+rVV10 of a compound with moments on an open d shell can be several times too narrow.", "r²SCAN+rVV10 can choose the wrong magnetic order, or give one to a crystal that really has none."], "caution": "The crystal's structure or ground state is in some doubt; see the notes after the results.", "structure": {"cell": {"a": 4.465, "b": 4.8, "c": 6.017, "alpha": 81.35, "beta": 89.01, "gamma": 89.14}, "sites": [["Li", "1a", 0, 0, 0], ["Pd", "1b", 0, 0, 0.5], ["H", "2i", 0.2534, 0.4961, 0.8522], ["F", "2i", 0.2344, 0.8225, 0.7463], ["F", "2i", 0.2329, 0.8602, 0.2786], ["F", "2i", 0.2346, 0.3192, 0.474], ["F", "2i", 0.2587, 0.3233, 0.9528]], "relaxed_in": "r²SCAN+rVV10", "starting_structure": "a calculated one from the Alexandria database"}, "values": {"filled_shells": {"Pd 4d": {"electrons_per_atom": 7.3, "centre_eV": -4.32, "lower_mark_eV": -6.2, "upper_mark_eV": -0.4}, "H 1s": {"electrons_per_atom": 0.3, "centre_eV": -5.82, "lower_mark_eV": -6.4, "upper_mark_eV": -4.3}, "F 2p": {"electrons_per_atom": 5.5, "centre_eV": -2.41, "lower_mark_eV": -5.5, "upper_mark_eV": -0.9}}, "shares_within_0.3_eV_of_the_valence_band_top_percent": {"F 2p": 66, "Pd 4d": 32, "the rest": 2}, "shares_within_0.3_eV_of_the_conduction_band_bottom_percent": {"F 2p": 64, "Pd 4d": 34, "the rest": 2}, "shares_of_the_highest_filled_state_percent": {"F 2p": 68, "Pd 4d": 30, "the rest": 2}, "shares_of_the_lowest_empty_state_percent": {"F 2p": 61, "Pd 4d": 37, "the rest": 2}, "other_spins_edge_below_the_valence_band_top_eV": 0.2, "other_spins_edge_above_the_conduction_band_bottom_eV": 2.23, "top_and_bottom_have_opposite_spins": false}, "ground_state": {"method": "r²SCAN+rVV10", "program": "our DFT code", "energy_above_hull_meV_per_atom": 27, "magnetic_order": "ferromagnetic", "kind_of_order_is_decided_in_this_method": false}, "notes_on_the_results": {"notes": ["The remaining notes are on the crystal's structure and ground state.", "The magnetic order is undecided, since the lowest states are too close to rank with confidence."]}, "run_times": {"this_property": ["Our DFT code, r²SCAN+rVV10 single point with density of states (12 atoms, 210 k-points, 1,560-point k-mesh for the density of states, spin-polarised): 77 s on 16 vCPUs (Intel Xeon)."]}}